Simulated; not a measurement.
{"property": "core-level binding energies and their shifts (XPS)", "surface": "bare Ru(0001)", "species": "HexSH (hexanethiol), adsorbed whole. Its S is bonded to 2 Ru of the surface.", "structure_from": "r²SCAN+rVV10 in our DFT code relaxed it, after a search with a learned potential. It's the lowest structure found in which the adsorbate stays whole, but the search also met a lower product of a reaction. In that functional it lies at -2.32 eV from the clean slab and the free adsorbate.", "series": ["Core levels after adsorption of H2S and the thiols, RSH, on bare Ru(0001), changing the group R", "Core levels after adsorption of HexSH on the close-packed faces of bare metals, changing the metal", "Core levels after adsorption of HexSH on the metals, nitrides and oxides that meet in selective deposition, changing the surface", "Core levels after adsorption of HexSH on Ru(0001), changing how the surface is ended"], "slab": "The slab was cut from the bulk crystal, with 4 atomic layers. The lowest 2 are held at the bulk's places. Here its cell has 64 Ru, 6 C, S and 14 H in all, on 1.01 nm², which makes 0.99 of the added species per nm².", "definition": "A binding energy is the energy that takes one electron out of that atom's core shell, with the other electrons relaxed and the nuclei held, as in the main line of an X-ray photoelectron spectrum (XPS). It counts from the Fermi level. For a shift from a gas, the clean face's work function is added. A shift is this line less the other, so that a positive one is a higher binding energy. Its initial-state part is the change in the depth of the shell's Kohn–Sham level without a hole, and its final-state part is the rest, which is negative where the hole is better screened. Satellites, multiplets and vibrations are left out.", "method": "Plane-wave PAW DFT in VASP 6.6.1, in r²SCAN, RPBE and PBEsol, all on that one structure, with a cutoff of 450 eV, real-space projectors, Gaussian smearing of 0.15 eV, a shifted 3×3 mesh, and the Coulomb kernel cut off across the vacuum. The PAW files are Ru, C, S_GW and H. Each energy is the difference of two self-consistent total energies, with and without the hole (ΔSCF). The hole is spherical and has no spin, and the rest of the core is frozen. The runs have no spin. The electron goes to the Fermi level. Our own classical correction, for a charge and its mirror image with the calculated dipole, takes out the repulsion of the hole's periodic images. Charges are Bader's, from critic2, and count the hole's own. They're only a rough guide to a shift, since a hole makes its atom's basin swell, and the border between two atoms of one element moves easily. So a species' gain of Bader electrons overstates what the hole draws from the slab, most of all where its atom is bonded to the surface. A bond here is a distance within about 0.4 Å of the sum of two covalent radii.", "scale": "The calculation gives only differences, so each functional is made to match one measured line of each element, which no shift depends on: S 2p3/2 at 170.2 eV in H2S gas (as given by Jolly, 1980); C 1s at 290.84 eV in CH4 gas (as given by Wang and Chong, 2025); Ru 3d5/2 at 280 eV from the Fermi level in ruthenium (as given by the X-Ray Data Booklet).", "known_errors": "Our lab check was on faces of metals, clean and with atoms or small molecules. r²SCAN missed 19 measured shifts of the substrate's own top atoms by 0.07 eV on average, or 20% of their mean size (RPBE by 0.06 eV and PBEsol by 0.06 eV), and by 0.1 at most, and had the right sign in 15 of the 15 of 0.2 eV or more. It missed 34 binding energies by 0.20 eV on average, or 0.05% (RPBE by 0.26 eV and PBEsol by 0.27 eV), and by 0.7 at most. In a change of those from one species or surface to another it missed by 0.29 eV, or 23% of the changes' mean size. That met our own marks. It had no case like this one, with such a species on this sort of substrate, so these values' errors may be larger. On the molecules by which we chose the PAW files, r²SCAN's shifts differed on average from those of all-electron PySCF, whose whole core relaxes, by 0.29 eV for S (6%; 6 molecules; 0.05 eV in the final-state part alone), 0.05 eV for C (1%; 10 molecules; 0.03 eV in the final-state part alone) and 0.34 eV for Ru (5%; 3 molecules; 0.07 eV in the final-state part alone). In tests on Al, Cu or Ru, a line moved by 0.02 eV on average and 0.07 at most with the holes twice as far apart, at the same coverage (6 holes, in PBEsol); by 0.01 eV on average and 0.02 at most with a finer k-mesh (6 holes, in PBEsol); by 0.04 eV on average and 0.14 at most with a cutoff of 600 eV and exact projectors (6 holes, in r²SCAN). At the top of a tall species the holes' distance moved one by 0.11 eV. No thicker slab of a metal was tested. No shift of a surface species from a free molecule was checked against measurements, and such a one also has the error of the face's vacuum level. The lines are for this coverage, and include the field of the species in the other cells. In three PBEsol tests outside metals, a quarter of the coverage moved a line by 0.14 to 0.37 eV, or 14 to 27% of the species' change to the vacuum level. A line also depends on its structure: bonds 0.02 Å shorter moved one molecule's Hf 4f by 0.22 eV.", "substrate": {"about": "Its own lines are of a hole in a supercell of 96 atoms of the bulk crystal, at the slab's calculated lattice. The scales' crystals have lattices of their own, so even a pure metal's line can differ a little from the one that sets its scale.", "binding_energy_eV": {"Ru 3d5/2": {"r²SCAN": 279.99, "RPBE": 280.0, "PBEsol": 279.99}}, "clean_face's_work_function_eV": {"r²SCAN": 5.05, "RPBE": 4.87, "PBEsol": 5.17}, "work_function_with_the_species_in_r²SCAN_eV": 3.86}, "lines": [{"line": "S 2p3/2", "atom": "S1", "which_is": "S in HexSH, bonded to H and C, and to 2 Ru of the surface", "atoms_like_it_with_itself": 1, "bond_lengths_ang": {"H": [1.36], "C": [1.85], "surface Ru": [2.3, 2.34]}, "height_over_the_clean_face's_outermost_heavy_atom_ang": 1.9, "binding_energy_eV": {"r²SCAN": 164.0, "RPBE": 163.97, "PBEsol": 163.96}, "in_r²SCAN": {"bader_charge_without_and_with_the_hole_e": [-0.03, -0.24], "species'_gain_of_bader_electrons_with_the_hole": 0.81, "correction_for_the_hole's_images_already_included_eV": 0.0}}, {"line": "C 1s", "atom": "C2", "which_is": "C in HexSH, bonded to 2 H, C and S", "atoms_like_it_with_itself": 1, "bond_lengths_ang": {"H": [1.09, 1.09], "C": [1.52], "S": [1.85]}, "height_over_the_clean_face's_outermost_heavy_atom_ang": 3.3, "binding_energy_eV": {"r²SCAN": 284.96, "RPBE": 284.92, "PBEsol": 284.92}, "in_r²SCAN": {"bader_charge_without_and_with_the_hole_e": [-0.13, -1.07], "species'_gain_of_bader_electrons_with_the_hole": 0.7, "correction_for_the_hole's_images_already_included_eV": -0.03}}, {"line": "C 1s", "atom": "C3", "which_is": "C in HexSH, bonded to 2 H and 2 C", "atoms_like_it_with_itself": 3, "bond_lengths_ang": {"H": [1.1, 1.1], "C": [1.52, 1.52]}, "height_over_the_clean_face's_outermost_heavy_atom_ang": 3.7, "binding_energy_eV": {"r²SCAN": 284.46, "RPBE": 284.47, "PBEsol": 284.37}, "in_r²SCAN": {"bader_charge_without_and_with_the_hole_e": [0.03, -1.06], "species'_gain_of_bader_electrons_with_the_hole": 0.39, "range_of_the_like_atoms'_initial-state_shifts_from_this_one_eV": [-0.05, 0.23], "correction_for_the_hole's_images_already_included_eV": -0.13}}, {"line": "C 1s", "atom": "C4", "which_is": "C in HexSH, bonded to 2 H and 2 C", "atoms_like_it_with_itself": 1, "bond_lengths_ang": {"H": [1.1, 1.1], "C": [1.52, 1.52]}, "height_over_the_clean_face's_outermost_heavy_atom_ang": 3.4, "binding_energy_eV": {"r²SCAN": 284.78, "RPBE": 284.76, "PBEsol": 284.69}, "in_r²SCAN": {"bader_charge_without_and_with_the_hole_e": [0.08, -1.05], "species'_gain_of_bader_electrons_with_the_hole": 0.49, "correction_for_the_hole's_images_already_included_eV": -0.08}}, {"line": "C 1s", "atom": "C5", "which_is": "C in HexSH, bonded to 3 H and C", "atoms_like_it_with_itself": 1, "bond_lengths_ang": {"H": [1.09, 1.09, 1.1], "C": [1.52]}, "height_over_the_clean_face's_outermost_heavy_atom_ang": 3.6, "binding_energy_eV": {"r²SCAN": 284.39, "RPBE": 284.4, "PBEsol": 284.25}, "in_r²SCAN": {"bader_charge_without_and_with_the_hole_e": [0.01, -1.11], "species'_gain_of_bader_electrons_with_the_hole": 0.37, "correction_for_the_hole's_images_already_included_eV": -0.12}}, {"line": "Ru 3d5/2", "atom": "Ru6", "which_is": "surface Ru bonded to 9 Ru, and to S of the species", "atoms_like_it_with_itself": 2, "bond_lengths_ang": {"Ru": "2.62 to 2.75", "species S": [2.3]}, "height_over_the_clean_face's_outermost_heavy_atom_ang": 0.0, "binding_energy_eV": {"r²SCAN": 279.75, "RPBE": 279.76, "PBEsol": 279.77}, "shifts": [{"from": "the substrate's own line", "eV": {"r²SCAN": -0.25, "RPBE": -0.24, "PBEsol": -0.22}, "initial-state_part_in_r²SCAN_eV": -0.25, "final-state_part_in_r²SCAN_eV": 0.0}], "in_r²SCAN": {"bader_charge_without_and_with_the_hole_e": [0.01, -0.27], "correction_for_the_hole's_images_already_included_eV": 0.0}}], "agreement_of_the_functionals": {"shifts_whose_sign_they_agree_on": 1, "shifts_whose_sign_they_disagree_on": 0, "their_mean_span": "0.02 eV, or 9% of the shifts' mean size"}, "clean_face's_top_atoms'_binding_energies_in_r²SCAN_eV": ["Ru bonded to 9 Ru, 0.0 Å deep: 279.65", "Ru bonded to 12 Ru, 2.0 Å deep: 280.16"], "structure": {"about": "In Å, with z along the outward normal. The atoms with lines are numbered, and the rest of the species and the slab's nearest atoms follow.", "cell_ang": [[10.788, 0.0, 0.0], [-5.394, 9.343, 0.0], [0.0, 0.0, 22.0]], "atoms": ["S1 0.00 0.00 0.00", "C2 1.22 -0.34 1.35", "C3 2.66 3.27 1.78", "C4 2.21 0.79 1.52", "C5 3.11 5.76 1.70", "Ru6 0.70 1.10 -1.90", "C 2.06 4.67 1.85", "C 1.61 2.16 1.82", "H 2.67 6.76 1.72", "H 3.65 5.65 0.75", "H 3.86 5.71 2.50", "H 1.32 4.78 1.05", "H 1.52 4.79 2.80", "H 3.22 3.18 0.83", "H 3.40 3.13 2.57", "H 0.85 2.39 1.06", "H 1.10 2.15 2.79", "H 2.92 0.50 2.30", "H 2.81 0.86 0.59", "H 1.71 -1.27 1.04", "H 0.62 -0.53 2.25", "H -0.92 0.62 0.79", "Ru -0.64 -1.25 -1.87", "Ru 3.40 1.10 -1.94", "Ru 0.70 -0.46 -3.99", "Ru -0.65 1.88 -4.00", "Ru 2.05 1.89 -4.00", "Ru 3.38 5.76 -1.93", "Ru 2.04 3.45 -1.94", "Ru -0.66 3.45 -1.94", "Ru 2.09 -1.27 -1.94", "Ru -2.05 1.12 -1.95", "Ru 4.74 3.43 -1.94", "Ru 0.69 5.77 -1.93"]}, "run_times": ["the ground state of a slab in VASP, in PBEsol and then RPBE and then r²SCAN (85 atoms): 1,770 s on 16 vCPUs (AMD EPYC).", "a core hole of a slab in VASP, in PBEsol and then RPBE and then r²SCAN, 6 runs (85 atoms): 1,045 to 2,632 s each on 16 vCPUs (AMD EPYC)."]}